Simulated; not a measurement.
{"formula": "Ba2Sr3Ca5", "space_group": "C2/c", "property": "Bader charges", "method": {"name": "r²SCAN, with Bader's analysis of the density", "program": "our DFT code", "known_error": "In our tests on over 100 crystals, our DFT code's and VASP's mean charges of an element differed by 0.01 e in the median, and by about 0.3 e at most, in perchlorates, where our DFT code's match a calculation with all the electrons."}, "notes": ["Sites are numbered by element in the order of the structure's list, and are given only where an element's atoms differ by 0.05 e or more.", "A range is over the atoms of one site, which the magnetic order or its distortion makes unlike.", "A Bader charge is not an oxidation state: in a salt it's usually smaller, and in an alloy it also counts how the atoms share the space.", "Our own script averages the atoms' charges, and gives any maximum of the density on a bond between two like atoms of a non-metal or metalloid to those atoms.", "Electrons between the atoms, as in an electride, count as an atom's unless the density has a maximum there."], "caution": "The crystal's structure or ground state is in some doubt; see the notes after the results.", "values": {"mean_charges_e": {"Ba": 0.53, "Sr": 0.37, "Ca": -0.43}, "charges_of_unlike_sites_e": {"Sr1": {"from": 0.34, "to": 0.53}, "Sr2": 0.33, "Ca1": {"from": -0.43, "to": -0.38}, "Ca2": {"from": -0.53, "to": -0.28}, "Ca3": -0.48}, "mean_basin_volumes_Å3": {"Ba": 48.8, "Sr": 46.7, "Ca": 56.8}}, "structure": {"cell": {"a": 17.373, "b": 11.449, "c": 13.128, "beta": 126.95}, "sites": [["Ba", "8f", 0.1631, 0.2462, 0.0804], ["Sr", "4e", 0, 0.2433, 0.25], ["Sr", "8f", 0.0871, 0.0713, 0.6937], ["Ca", "4e", 0, 0.5874, 0.25], ["Ca", "8f", 0.1232, 0.4041, 0.5888], ["Ca", "8f", 0.2405, 0.0905, 0.5589]], "relaxed_in": "r²SCAN", "starting_structure": "a calculated one from the Alexandria database"}, "ground_state": {"method": "r²SCAN", "program": "our DFT code", "energy_above_hull_meV_per_atom": 42, "magnetic_order": "ferromagnetic", "kind_of_order_is_decided_in_this_method": false}, "notes_on_the_results": {"notes": ["The remaining notes are on the crystal's structure and ground state.", "The magnetic order is undecided, since a rougher run with opposed spins, which are slight within the atomic spheres, ended near or below parallel spins and wasn't followed up. DFT often gives a metal weak moments that the real one lacks, so this one's may not be real.", "A distortion to a lower symmetry shifts atoms by up to 0.02 Å, which is averaged out in the structure that is given."]}, "run_times": {"this_property": ["Our DFT code, r²SCAN single point with Bader charges, 2 runs (20 atoms, 100 k-points, spin-polarised): 13 to 50 min each on 16 vCPUs (AMD EPYC).", "Our DFT code, r²SCAN single point with Bader charges, with its SCF unconverged (20 atoms, 100 k-points, spin-polarised): 21 min on 16 vCPUs (AMD EPYC).", "Together these used 22 vCPU-hours."]}}